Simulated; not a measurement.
{"formula": "Rb2KVCl6", "space_group": "C2/m", "property": "Bader charges", "method": {"name": "r²SCAN+U+rVV10 (U = 1 eV on V), with Bader's analysis of the density", "program": "our DFT code", "known_error": "In our tests on over 100 crystals, our DFT code's and VASP's mean charges of an element differed by 0.01 e in the median, and by about 0.3 e at most, in perchlorates, where our DFT code's match a calculation with all the electrons."}, "notes": ["A Bader charge is not an oxidation state: in a salt it's usually smaller, and in an alloy it also counts how the atoms share the space.", "Our own script averages the atoms' charges, and gives any maximum of the density on a bond between two like atoms of a non-metal or metalloid to those atoms.", "The remaining notes are on the crystal's structure and ground state.", "In our tests on five chlorides and bromides, the gap in r²SCAN with a U was up to 1.5 eV too narrow.", "r²SCAN+U+rVV10 can choose the wrong magnetic order, or give one to a crystal that really has none.", "With a U, an order of the d orbitals can distort a crystal far more than it really does."], "caution": "The crystal's structure or ground state is in some doubt; see the notes after the results.", "structure": {"cell": {"a": 12.546, "b": 7.233, "c": 7.646, "beta": 123.71}, "sites": [["Rb", "4i", 0.2413, 0, 0.7388], ["K", "2a", 0, 0, 0], ["V", "2d", 0, 0.5, 0.5], ["Cl", "4i", 0.2813, 0, 0.2044], ["Cl", "8j", 0.0468, 0.2672, 0.3304]], "relaxed_in": "r²SCAN+U+rVV10 (U = 1 eV on V)", "starting_structure": "a calculated one from the Alexandria database"}, "values": {"mean_charges_e": {"Rb": 0.88, "K": 0.84, "V": 1.81, "Cl": -0.74}, "mean_basin_volumes_Å3": {"Rb": 29.6, "K": 19.5, "V": 9.3, "Cl": 33.2}}, "ground_state": {"method": "r²SCAN+U+rVV10", "program": "our DFT code", "energy_above_hull_meV_per_atom": 20, "magnetic_order": "ferromagnetic", "kind_of_order_is_decided_in_this_method": false}, "notes_on_the_results": {"notes": ["The remaining notes are on the crystal's structure and ground state.", "The crystal's relaxation moved far from the starting structure.", "The crystal's relaxation began in space group Fm-3m with 10 atoms in the primitive cell, and didn't keep that symmetry.", "The magnetic order is undecided, since the lowest states are too close to rank with confidence. The spins lie 7.2 Å or more apart and hardly couple, so they would be paramagnetic at all but the lowest temperatures.", "The gap depends on the order: in r²SCAN+U+rVV10 and on the same k-points, another state, with opposed spins and no net moment, has a gap that is 0.05 eV wider."]}, "run_times": {"this_property": ["Our DFT code, r²SCAN+U+rVV10 single point with Bader charges (10 atoms, 144 k-points, spin-polarised): 23 s on 16 vCPUs (Intel Xeon)."]}}